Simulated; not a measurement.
{"formula": "Cs2CuAuI6", "space_group": "I4/mmm", "property": "spin–orbit splittings at the band edges", "method": {"name": "r²SCAN with spin–orbit coupling", "program": "dft", "known_error": "In our tests on 11 semiconductors with no atom heavier than tellurium, r²SCAN's split-off energies were typically 5% under the measured ones (in Carrier and Wei, arXiv:cond-mat/0403409), while its gaps are usually too narrow, and its spin splittings have had only one test against measurement (Sakano et al., arXiv:1205.3005)."}, "notes": ["The bands, and so the gap, were made self-consistent with spin–orbit coupling, with no atom moved.", "The crystal has an inversion, which with time reversal keeps every level twofold, so no band's spins are split.", "Coordinates of k are in the reciprocal axes of the conventional cell.", "The remaining notes are on the crystal's structure and ground state.", "r²SCAN+rVV10 puts Cu's and Ag's filled d levels too high, so such a compound's gap is typically 1 to 2 eV too narrow, and can close."], "values": {"r²SCAN_gap_without_the_coupling_eV": 0.65, "r²SCAN_gap_with_the_coupling_eV": 0.62, "valence_top_at": "near k = (0.39, 0, 0.01)", "conduction_bottom_at": "near k = (0.5, 0, 0.09)", "valence_spin_splitting_meV": 0, "valence_spin_splitting_coefficient_α_eV_Å": 0, "conduction_spin_splitting_meV": 0, "conduction_spin_splitting_coefficient_α_eV_Å": 0}, "structure": {"cell": {"a": 8.124, "c": 11.828}, "sites": [["Cs", "4d", 0, 0.5, 0.25], ["Cu", "2a", 0, 0, 0], ["Au", "2b", 0, 0, 0.5], ["I", "4e", 0, 0, 0.2093], ["I", "8h", 0.2663, 0.2663, 0]], "relaxed_in": "r²SCAN+rVV10", "starting_structure": "a calculated one, made by putting other elements into a structure from the Materials Project or the Crystallography Open Database and relaxing it with the learned potential PET-OMat"}, "ground_state": {"method": "r²SCAN+rVV10", "program": "dft", "energy_above_hull_meV_per_atom": 0, "magnetic_order": "none"}, "notes_on_the_results": {"notes": ["Without the coupling, neither edge is a threefold level that lies clear of the other bands, so no split-off energy is given."]}, "run_times": {"this_property": ["r²SCAN single point, 2 runs (10 atoms): 7 s (3×3×3 k-mesh) and 29 s (5×5×5 k-mesh) on 4 vCPUs (Intel Xeon).", "r²SCAN single point with band energies (10 atoms, 75 k-points, bands at 60 k-points): 9 s on 16 vCPUs (Intel Xeon).", "r²SCAN single point with band energies, 2 runs (10 atoms, 75 k-points): 23 s (bands at 33 k-points) and 23 s (bands at 11 k-points) on 4 vCPUs (Intel Xeon).", "r²SCAN+SOC single point with band energies (10 atoms, 75 k-points, with a search for the band edges over many further k-points): 36 s on 16 vCPUs (Intel Xeon).", "Together these used 17 vCPU-minutes."]}}